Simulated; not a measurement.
{"formula": "C30H28N4", "space_group": "P-1", "property": "electric field gradients and quadrupole couplings", "method": {"name": "r²SCAN+rVV10", "program": "dft", "known_error": "In our tests on 74 crystals, 83 quadrupole couplings of various elements lay typically 10% from the measured ones, and within 25% four times in five, though small ones can be far off."}, "notes": ["The gradients are for atoms at rest. Vzz is the tensor's principal value of largest size. A coupling is the size of eQVzz/h, for the isotope's tabulated quadrupole moment Q (Stone, IAEA, INDC(NDS)-0833, 2021). A site's number counts its element's sites in the structure's order.", "Our tests had no ²H, and no ¹⁴N in a molecule. Where water or a CH₃, NH₃ or NH₄ group turns, a measured coupling is an average, and can be far smaller.", "The remaining notes are on the crystal's structure and ground state.", "In a crystal of molecules, the gap in r²SCAN+rVV10 was typically 35 to 45% narrower than by G₀W₀ in our tests."], "caution": "Some of these results are doubtful; see the notes after them.", "values": {"sites": {"C1": {"Vzz_1e21_V_per_m2": 2.65, "asymmetry": 0.35}, "C2": {"Vzz_1e21_V_per_m2": 3.21, "asymmetry": 0.11}, "C3": {"Vzz_1e21_V_per_m2": 2.75, "asymmetry": 0.35}, "C4": {"Vzz_1e21_V_per_m2": 2.88, "asymmetry": 0.13}, "C5": {"Vzz_1e21_V_per_m2": 3.03, "asymmetry": 0.64}, "C6": {"Vzz_1e21_V_per_m2": 2.72, "asymmetry": 0.28}, "C7": {"Vzz_1e21_V_per_m2": 2.82, "asymmetry": 0.51}, "C8": {"Vzz_1e21_V_per_m2": 3.14, "asymmetry": 0.19}, "C9": {"Vzz_1e21_V_per_m2": 2.73, "asymmetry": 0.21}, "C10": {"Vzz_1e21_V_per_m2": 3.39, "asymmetry": 0.18}, "C11": {"Vzz_1e21_V_per_m2": 3.15, "asymmetry": 0.06}, "C12": {"Vzz_1e21_V_per_m2": -0.53, "asymmetry": 0.82}, "C13": {"Vzz_1e21_V_per_m2": -0.54, "asymmetry": 0.49}, "C14": {"Vzz_1e21_V_per_m2": 3.1, "asymmetry": 0.09}, "C15": {"Vzz_1e21_V_per_m2": 2.01, "asymmetry": 0.07}, "H1": {"Vzz_1e21_V_per_m2": 2.52, "asymmetry": 0.07, "isotope": "2H", "quadrupole_coupling_size_MHz": 0.174, "highest_NQR_line_MHz": 0.134}, "H2": {"Vzz_1e21_V_per_m2": 2.72, "asymmetry": 0.02, "isotope": "2H", "quadrupole_coupling_size_MHz": 0.188, "highest_NQR_line_MHz": 0.142}, "H3": {"Vzz_1e21_V_per_m2": 2.82, "asymmetry": 0.06, "isotope": "2H", "quadrupole_coupling_size_MHz": 0.195, "highest_NQR_line_MHz": 0.149}, "H4": {"Vzz_1e21_V_per_m2": 2.7, "asymmetry": 0.08, "isotope": "2H", "quadrupole_coupling_size_MHz": 0.187, "highest_NQR_line_MHz": 0.144}, "H5": {"Vzz_1e21_V_per_m2": 2.84, "asymmetry": 0.06, "isotope": "2H", "quadrupole_coupling_size_MHz": 0.196, "highest_NQR_line_MHz": 0.15}, "H6": {"Vzz_1e21_V_per_m2": 2.71, "asymmetry": 0.01, "isotope": "2H", "quadrupole_coupling_size_MHz": 0.187, "highest_NQR_line_MHz": 0.141}, "H7": {"Vzz_1e21_V_per_m2": 2.76, "asymmetry": 0.02, "isotope": "2H", "quadrupole_coupling_size_MHz": 0.191, "highest_NQR_line_MHz": 0.144}, "H8": {"Vzz_1e21_V_per_m2": 2.5, "asymmetry": 0.05, "isotope": "2H", "quadrupole_coupling_size_MHz": 0.173, "highest_NQR_line_MHz": 0.132}, "H9": {"Vzz_1e21_V_per_m2": 2.89, "asymmetry": 0.06, "isotope": "2H", "quadrupole_coupling_size_MHz": 0.2, "highest_NQR_line_MHz": 0.153}, "H10": {"Vzz_1e21_V_per_m2": 2.73, "asymmetry": 0.08, "isotope": "2H", "quadrupole_coupling_size_MHz": 0.189, "highest_NQR_line_MHz": 0.145}, "H11": {"Vzz_1e21_V_per_m2": 2.7, "asymmetry": 0.02, "isotope": "2H", "quadrupole_coupling_size_MHz": 0.186, "highest_NQR_line_MHz": 0.14}, "H12": {"Vzz_1e21_V_per_m2": 2.89, "asymmetry": 0.05, "isotope": "2H", "quadrupole_coupling_size_MHz": 0.2, "highest_NQR_line_MHz": 0.152}, "H13": {"Vzz_1e21_V_per_m2": 2.86, "asymmetry": 0.03, "isotope": "2H", "quadrupole_coupling_size_MHz": 0.198, "highest_NQR_line_MHz": 0.15}, "H14": {"Vzz_1e21_V_per_m2": 2.87, "asymmetry": 0.06, "isotope": "2H", "quadrupole_coupling_size_MHz": 0.198, "highest_NQR_line_MHz": 0.152}, "N1": {"Vzz_1e21_V_per_m2": -9.81, "asymmetry": 0.34, "Vzz_axis": "at 59° to its shortest bond (to C)", "isotope": "14N", "quadrupole_coupling_size_MHz": 4.85, "highest_NQR_line_MHz": 4.05}, "N2": {"Vzz_1e21_V_per_m2": -9.26, "asymmetry": 0.38, "Vzz_axis": "at 51° to its shortest bond (to C)", "isotope": "14N", "quadrupole_coupling_size_MHz": 4.58, "highest_NQR_line_MHz": 3.86}}}, "structure": {"cell": {"a": 5.525, "b": 7.031, "c": 15.85, "alpha": 93.71, "beta": 98.22, "gamma": 111.69}, "sites": [["C", "2i", 0.0194, 0.0205, 0.1369], ["C", "2i", 0.0308, 0.545, 0.2293], ["C", "2i", 0.0517, 0.1587, 0.8151], ["C", "2i", 0.0832, 0.7084, 0.181], ["C", "2i", 0.1454, 0.3457, 0.0433], ["C", "2i", 0.1564, 0.4893, 0.7169], ["C", "2i", 0.1699, 0.9339, 0.9172], ["C", "2i", 0.2001, 0.6608, 0.6657], ["C", "2i", 0.2447, 0.1968, 0.7628], ["C", "2i", 0.2845, 0.1491, 0.1419], ["C", "2i", 0.2952, 0.3586, 0.7139], ["C", "2i", 0.2799, 0.7976, 0.4741], ["C", "2i", 0.3164, 0.9743, 0.42], ["C", "2i", 0.3491, 0.3141, 0.0947], ["C", "2i", 0.3935, 0.8799, 0.569], ["H", "2i", 0.0699, 0.7464, 0.6711], ["H", "2i", 0.0697, 0.6994, 0.4671], ["H", "2i", 0.1358, 0.4422, 0.2254], ["H", "2i", 0.1885, 0.4754, 0.0062], ["H", "2i", 0.226, 0.7322, 0.1384], ["H", "2i", 0.2036, 0.0648, 0.4387], ["H", "2i", 0.2397, 0.914, 0.3521], ["H", "2i", 0.279, 0.9667, 0.5916], ["H", "2i", 0.3495, 0.0939, 0.7585], ["H", "2i", 0.3786, 0.0337, 0.9257], ["H", "2i", 0.3795, 0.6988, 0.4528], ["H", "2i", 0.4374, 0.1212, 0.1839], ["H", "2i", 0.4396, 0.385, 0.6718], ["H", "2i", 0.4466, 0.5833, 0.9019], ["N", "2i", 0.1101, 0.7758, 0.9631], ["N", "2i", 0.3737, 0.709, 0.6176]], "relaxed_in": "r²SCAN+rVV10", "starting_structure": "a measured one from the Crystallography Open Database"}, "ground_state": {"method": "r²SCAN+rVV10", "program": "dft", "energy_above_hull_meV_per_atom": 174, "magnetic_order": "none"}, "notes_on_the_results": {"notes": ["By Löwdin's projections, N1's p orbital along the axis of Vzz holds 1.62 electrons, and the two across it 1.14 each on average; N2's p orbital along the axis of Vzz holds 1.60 electrons, and the two across it 1.13 each on average. These counts move charge from anions to cations, so they compare only between sites with like neighbours, and to about 0.03 electron. In our tests such counts followed large changes of a gradient, but not always those of about 10%.", "Where the asymmetry is near 1, Vzz's sign and axis say little."]}, "run_times": {"this_property": ["r²SCAN+rVV10 single point with electric field gradients (62 atoms, 84 k-points): 28 s on 16 vCPUs (Intel Xeon).", "r²SCAN+rVV10 single point (62 atoms, 84 k-points): 40 s on 16 vCPUs (Intel Xeon).", "Together these used 18 vCPU-minutes."]}}